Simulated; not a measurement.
{"formula": "Cr2TiO5", "space_group": "Cmcm", "property": "Bader charges", "method": {"name": "r²SCAN+U (U = 1 eV on Cr and 1.4 eV on Ti), with Bader's analysis of the density", "program": "our DFT code", "known_error": "In our tests on over 100 crystals, our DFT code's and VASP's mean charges of an element differed by 0.01 e in the median, and by about 0.3 e at most, in perchlorates, where our DFT code's match a calculation with all the electrons."}, "notes": ["Sites are numbered by element in the order of the structure's list, and are given only where an element's atoms differ by 0.05 e or more.", "A Bader charge is not an oxidation state: in a salt it's usually smaller, and in an alloy it also counts how the atoms share the space.", "Our own script averages the atoms' charges, and gives any maximum of the density on a bond between two like atoms of a non-metal or metalloid to those atoms.", "The remaining notes are on the crystal's structure and ground state.", "In our tests on oxides, the gap in r²SCAN with a U missed measured ones by 0.5 eV on average, and was about as often too wide as too narrow.", "r²SCAN+U can choose the wrong magnetic order, or give one to a crystal that really has none."], "values": {"mean_charges_e": {"Cr": 1.89, "Ti": 2.36, "O": -1.23}, "charges_of_unlike_sites_e": {"O1": -1.29, "O2": -1.16, "O3": -1.26}, "mean_basin_volumes_Å3": {"Cr": 7.8, "Ti": 7.2, "O": 13.1}}, "structure": {"cell": {"a": 3.831, "b": 9.549, "c": 9.668}, "sites": [["Cr", "8f", 0, 0.1431, 0.0583], ["Ti", "4c", 0, 0.8094, 0.25], ["O", "4c", 0, 0.2436, 0.25], ["O", "8f", 0, 0.0501, 0.6199], ["O", "8f", 0, 0.314, 0.5685]], "relaxed_in": "r²SCAN+U (U = 1 eV on Cr and 1.4 eV on Ti)", "starting_structure": "a calculated one from the Open Quantum Materials Database"}, "ground_state": {"method": "r²SCAN+U", "program": "our DFT code", "energy_above_hull_meV_per_atom": 43, "magnetic_order": "ferromagnetic"}, "notes_on_the_results": {"notes": ["The remaining notes are on the crystal's structure and ground state.", "The gap depends on the magnetic order: on the k-points of the final runs in r²SCAN+U, an order with opposed spins at +3.7 meV per Cr has a gap about 0.3 eV wider than the given order's."]}, "run_times": {"this_property": ["Our DFT code, r²SCAN+U single point with Bader charges (16 atoms, 240 k-points, spin-polarised): 23 s on 16 vCPUs (AMD EPYC)."]}}